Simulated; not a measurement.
{"formula": "Ca2PdZn2", "space_group": "C2/c", "property": "electric field gradients and quadrupole couplings", "method": {"name": "r²SCAN", "program": "our DFT code", "known_error": "In our tests on 74 crystals, 83 quadrupole couplings of various elements lay typically 10% from the measured ones, and within 25% four times in five, though small ones can be far off."}, "notes": ["The gradients are for atoms at rest. Vzz is the tensor's principal value of largest size. A coupling is the size of eQVzz/h, for the isotope's tabulated quadrupole moment Q (Stone, IAEA, INDC(NDS)-0833, 2021).", "The gradient at Pd is what is left of large parts that cancel. In our repeats of gradients over 0.3 × 10²¹ V/m² that passed our other checks, our DFT code's and VASP's sizes differed by over a quarter at 3 of 36 sites of Pd and 12 of 55 of Pt."], "caution": "Some of these results are doubtful; see the notes after them.", "values": {"sites": {"Ca": {"Vzz_1e21_V_per_m2": -0.37, "asymmetry": 0.59, "isotope": "43Ca", "quadrupole_coupling_size_MHz": 0.369, "highest_NQR_line_MHz": 0.076}, "Pd": {"Vzz_1e21_V_per_m2": 1.36, "asymmetry": 0.48, "isotope": "105Pd", "quadrupole_coupling_size_MHz": 21.6, "highest_NQR_line_MHz": 6.23}, "Zn": {"Vzz_1e21_V_per_m2": 5.4, "asymmetry": 0.44, "Vzz_axis": "at 87° to its shortest bond (to Pd)", "isotope": "67Zn", "quadrupole_coupling_size_MHz": 15.9, "highest_NQR_line_MHz": 4.62}}}, "structure": {"cell": {"a": 9.861, "b": 5.776, "c": 7.936, "beta": 102.88}, "sites": [["Ca", "8f", 0.1521, 0.1156, 0.154], ["Pd", "4e", 0, 0.6422, 0.25], ["Zn", "8f", 0.123, 0.3795, 0.498]], "relaxed_in": "r²SCAN", "starting_structure": "a calculated one from the Alexandria database"}, "ground_state": {"method": "r²SCAN", "program": "our DFT code", "energy_above_hull_meV_per_atom": 44, "magnetic_order": "none"}, "notes_on_the_results": {"notes": ["At Ca and Pd, a coarser mesh of k-points may change the gradient by up to a quarter, or by 0.04 × 10²¹ V/m² where it is small.", "The remaining notes are on the crystal's structure and ground state.", "Another structure of this formula, one from Alexandria in space group Immm, lies 21 meV per atom below the crystal."]}, "run_times": {"this_property": ["Our DFT code, r²SCAN single point with electric field gradients, 2 runs (10 atoms): 22 s (847 k-points) and 31 s (1,920 k-points) on 16 vCPUs (AMD EPYC)."]}}